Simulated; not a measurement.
{"formula": "YScIrAg", "space_group": "F-43m", "property": "plasma frequency and Fermi velocity", "method": {"name": "r²SCAN", "program": "The DFT code and BoltzTraP2 26.3.1", "known_error": "In our tests on 28 metals, its plasma frequencies missed the measured ones by 13% in the median and were mostly too high, most of all in the magnets Fe and FeSn, at 1.7 and 2.6 times the measured."}, "notes": ["BoltzTraP2 interpolated the bands from 104 irreducible k-points. The sums over the Fermi surface are at 300 K, without spin–orbit coupling. The plasma frequency is Drude's, unscreened. All electrons are taken to have one mean free path λ, which isn't calculated. Correlations that make electrons heavier are left out."], "structure": {"cell": {"a": 6.815}, "sites": [["Y", "4a", 0, 0, 0], ["Sc", "4b", 0.5, 0.5, 0.5], ["Ir", "4c", 0.25, 0.25, 0.25], ["Ag", "4d", 0.75, 0.75, 0.75]], "relaxed_in": "r²SCAN", "starting_structure": "a calculated one from the Alexandria database"}, "values": {"plasma_frequency_eV": 4.8, "rms_fermi_velocity_1e5_m_per_s": 5.56, "resistivity_times_mean_free_path_1e-16_ohm_m2": 12.2}, "ground_state": {"method": "r²SCAN", "program": "dft", "energy_above_hull_meV_per_atom": 92, "magnetic_order": "none"}, "notes_on_the_results": {"notes": ["On their own k-mesh, these sums have 0.56 states per eV and atom at the Fermi level."]}, "run_times": {"this_property": ["r²SCAN single point with band energies, 3 runs (4 atoms, 8×8×8 k-mesh): from 18 s (bands at 45 k-points) to 25 s (bands at 104 k-points) on 4 vCPUs, summing to 67 s.", "BoltzTraP2, band interpolation and Boltzmann transport, 2 runs (4 atoms): 5 s (2 bands, 45 irreducible k-points) and 5 s (4 bands, 104 irreducible k-points) on 4 vCPUs (AMD EPYC).", "Together these used 5.1 vCPU-minutes."]}}